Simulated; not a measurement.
{"formula": "Nb2PdSn", "space_group": "Immm", "property": "plasma frequency and Fermi velocity", "method": {"name": "r²SCAN", "program": "The DFT code and BoltzTraP2 26.3.1", "known_error": "In our tests on 28 metals, its plasma frequencies missed the measured ones by 13% in the median and were mostly too high, most of all in the magnets Fe and FeSn, at 1.7 and 2.6 times the measured."}, "notes": ["BoltzTraP2 interpolated the bands from 3263 irreducible k-points. The sums over the Fermi surface are at 300 K, without spin–orbit coupling. The plasma frequency is Drude's, unscreened. All electrons are taken to have one mean free path λ, which isn't calculated. Correlations that make electrons heavier are left out."], "structure": {"cell": {"a": 3.786, "b": 4.104, "c": 9.087}, "sites": [["Nb", "4i", 0, 0, 0.2477], ["Pd", "2b", 0, 0.5, 0.5], ["Sn", "2d", 0.5, 0, 0.5]], "relaxed_in": "r²SCAN", "starting_structure": "a calculated one from the Alexandria database"}, "values": {"plasma_frequency_eV": 5.21, "rms_fermi_velocity_1e5_m_per_s": 5.01, "resistivity_times_mean_free_path_1e-16_ohm_m2": 10.1, "lowest_plasma_frequency_eV": 3.43, "highest_plasma_frequency_eV": 6.08, "resistivity_times_mean_free_path_along_best_axis_1e-16_ohm_m2": 7.51, "resistivity_times_mean_free_path_along_worst_axis_1e-16_ohm_m2": 25.0}, "ground_state": {"method": "r²SCAN", "program": "dft", "energy_above_hull_meV_per_atom": 15, "magnetic_order": "none"}, "notes_on_the_results": {"notes": ["The plasma frequency is 6.08 eV along b, 5.71 along a and 3.43 along c, with a root mean square of 5.21. On their own k-mesh, these sums have 0.73 states per eV and atom at the Fermi level.", "The resistivity times λ is 7.51 × 10⁻¹⁶ Ω m² along b, 8.02 along a and 25.0 along c, with a harmonic mean of 10.1."]}, "run_times": {"this_property": ["r²SCAN single point with band energies, 5 runs (4 atoms, 588 k-points): from 10 s (bands at 192 k-points) to 21 s (bands at 485 k-points) on 4 vCPUs (AMD EPYC), summing to 70 s.", "r²SCAN single point with band energies, 3 runs (4 atoms, 588 k-points): from 13 s (bands at 1,631 k-points) to 17 s (bands at 1,632 k-points) on 16 vCPUs (AMD EPYC), summing to 44 s.", "BoltzTraP2, band interpolation and Boltzmann transport, 3 runs (4 atoms, 4 bands): from 7 s (192 irreducible k-points) to 17 s (1,331 irreducible k-points) on 4 vCPUs (Intel Xeon), summing to 33 s.", "BoltzTraP2, band interpolation and Boltzmann transport (4 atoms, 4 bands, 3,263 irreducible k-points): 35 s on 32 vCPUs (Intel Xeon).", "Together these used 37 vCPU-minutes."]}}